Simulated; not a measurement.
{"formula": "TaSiAs", "space_group": "P4/nmm", "property": "Seebeck coefficient against doping and temperature", "of": {"carriers": "electrons"}, "method": {"name": "Boltzmann equation at a constant relaxation time, on HSE06's bands with spin–orbit coupling, as our own script fitted them to its levels and r²SCAN's", "program": "The DFT code and BoltzTraP2 26.3.1", "known_error": "In our tests on five undoped semimetals at 300 K, it had the wrong sign in two, and missed the measured coefficients by 8 to 79 μV/K, while it gave another, Fe₂VAl, a false gap of about 1 eV. In later tests with the DFT code on ScAs and WSi₂, whose bands overlap by over 1 eV, it had the right signs, and missed their small coefficients by up to 7 μV/K. Our only test on a doped crystal whose bands overlap by over 0.1 eV in r²SCAN was Cu₃SbSe₄, which is really a semiconductor, and there it missed measured coefficients by up to 370 μV/K."}, "notes": ["BoltzTraP2 interpolated the bands from 676 k-points that symmetry leaves distinct, and misses further points near the edges by about 4 meV.", "Each mass is that of one parabolic band with as many electrons and the same conductivity or Seebeck coefficient. Those are of the electrons alone, and count the undoped crystal's own among them.", "The values without an axis are for grains of all orientations side by side.", "While one sign of carrier conducts, the coefficient depends on how the relaxation time changes with energy, and not on its length. The second set of values has scattering in proportion to the density of states, which in doped crystals missed measurements by more, nearly always falling short, and sometimes had the wrong sign. Among undoped semimetals it had the measured sign in CoSi, NbP, NbAs, TaAs and ScAs, but on r²SCAN's bands not in Fe₂VAl.", "Doping only moves the Fermi level in the static crystal's bands, which is crude at 10²¹ per cm³. Phonon drag and polarons are left out, and whether the crystal can be so doped or so heated isn't calculated."], "caution": "Some of these results are doubtful; see the notes after them.", "structure": {"origin_choice": 2, "cell": {"a": 3.502, "c": 7.869}, "sites": [["Ta", "2c", 0.25, 0.25, 0.2546], ["Si", "2a", 0.75, 0.25, 0], ["As", "2c", 0.25, 0.25, 0.6126]], "relaxed_in": "r²SCAN", "starting_structure": "a measured one from the Crystallography Open Database"}, "values": {"net_doping_per_cm3": [1e+18, 1e+19, 1e+20, 1e+21], "seebeck_coefficient_microvolt_per_K": {"300 K": [7, 7, 6, -17], "600 K": [2, 1, 0, -16], "900 K": [0, 0, -1, -12]}, "seebeck_coefficient_with_scattering_by_density_of_states_microvolt_per_K": {"300 K": [-2, -3, -5, -17], "600 K": [-6, -6, -8, -19], "900 K": [-5, -5, -7, -19]}, "seebeck_coefficient_by_axis_microvolt_per_K": {"a": {"300 K": [19, 19, 18, -21], "600 K": [15, 15, 13, -15], "900 K": [13, 13, 11, -10]}, "c": {"300 K": [-14, -13, -13, -12], "600 K": [-25, -25, -24, -16], "900 K": [-28, -28, -27, -17]}}, "conductivity_over_relaxation_time_1e18_per_ohm_m_s": {"300 K": [110, 110, 110, 120], "600 K": [120, 120, 120, 130], "900 K": [130, 130, 130, 130]}, "conductivity_over_relaxation_time_by_axis_1e18_per_ohm_m_s": {"a": {"300 K": [110, 110, 110, 100], "600 K": [120, 120, 120, 120], "900 K": [130, 130, 130, 130]}, "c": {"300 K": [130, 130, 130, 140], "600 K": [120, 120, 130, 140], "900 K": [120, 120, 120, 130]}}, "undoped_seebeck_coefficient_microvolt_per_K": {"300 K": 7, "600 K": 2, "900 K": 0}, "undoped_seebeck_coefficient_with_scattering_by_density_of_states_microvolt_per_K": {"300 K": -2, "600 K": -6, "900 K": -5}, "undoped_seebeck_coefficient_by_axis_microvolt_per_K": {"a": {"300 K": 19, "600 K": 15, "900 K": 13}, "c": {"300 K": -14, "600 K": -25, "900 K": -28}}, "undoped_conductivity_over_relaxation_time_1e18_per_ohm_m_s": {"300 K": 110, "600 K": 120, "900 K": 130}, "undoped_conductivity_over_relaxation_time_by_axis_1e18_per_ohm_m_s": {"a": {"300 K": 110, "600 K": 120, "900 K": 130}, "c": {"300 K": 130, "600 K": 120, "900 K": 120}}, "undoped_carriers_of_each_sign_per_cm3": {"300 K": 6.1e+20, "600 K": 7.3e+20, "900 K": 9.1e+20}, "fermi_level_above_the_conduction_band_bottom_eV": {"300 K": [0.32, 0.32, 0.33, 0.4], "600 K": [0.32, 0.32, 0.33, 0.4], "900 K": [0.32, 0.32, 0.33, 0.4]}, "conductivity_mass_in_electron_masses": {"300 K": [0.25, 0.25, 0.26, 0.33], "600 K": [0.29, 0.29, 0.3, 0.36], "900 K": [0.35, 0.35, 0.35, 0.42]}, "seebeck_mass_in_electron_masses": {"300 K": [1.0, 1.0, 1.0, 1.3], "600 K": [1.1, 1.1, 1.1, 1.1], "900 K": [1.1, 1.1, 1.1, 1.0]}, "highest_power_factor_over_relaxation_time_1e10_W_per_m_K2_s": {"300 K": 3.5, "600 K": 3.1, "900 K": 1.9}, "doping_at_that_power_factor_per_cm3": {"300 K": 1e+21, "600 K": 1e+21, "900 K": 1e+21}, "seebeck_coefficient_at_that_power_factor_microvolt_per_K": {"300 K": -17, "600 K": -16, "900 K": -12}, "overlap_of_these_bands_eV": 0.78}, "ground_state": {"method": "r²SCAN", "program": "dft", "energy_above_hull_meV_per_atom": 0, "magnetic_order": "none"}, "notes_on_the_results": {"notes": ["The bands are r²SCAN's, corrected by a fit to HSE06's own levels at 80 k-points. Near the edges the fit misses a point that is left out of it by about 10 meV, on average.", "The bands have an overlap of 0.78 eV, against an overlap of 0.73 eV in r²SCAN with spin–orbit coupling. A narrow gap or an overlap can change much with the method, and these results with it.", "Within 0.3 eV of their bottom, the conduction bands have minima at a point near k = (0.18, 0.18, 0) (4 valleys) and at a point near k = (0, 0, 0.21) (2 valleys, 0.19 eV higher). Here k is in the reciprocal axes of the conventional cell. Valleys with a barrier of under 15 meV between them count as one.", "If the real crystal has a gap, even HSE06 may leave it too narrow or closed, since the structure was relaxed without one, which can move the bonds that set it.", "The undoped crystal's own electrons and holes change the coefficient by 10 μV/K or more up to 10²¹ per cm³ at 300 K, up to 10²¹ at 600 K and up to 10²¹ at 900 K, and the second set's often at heavier doping and lower temperature too. Those values, of which some even have their sign reversed, hang on the overlap, and on giving electrons and holes the same relaxation time.", "The undoped values hang on the overlap, and the coefficient above all on the assumption that electrons and holes have the same relaxation time. At 300 and 600 K the two sets disagree even in its sign, so the bands alone don't settle it.", "The highest power factor is sought among the dopings of 10¹⁷ to 10²¹ per cm³ that give the coefficient the carriers' own sign, and leave the Fermi level within 0.5 eV of the overlap. At 300, 600 and 900 K it is still rising at one of those limits. At 300, 600 and 900 K its coefficient is under 100 μV/K in size, so the carriers' own conduction of heat would leave a poor thermoelectric."]}, "run_times": {"this_property": ["r²SCAN+SOC single point with band energies, 9 runs (6 atoms, 576 k-points): from 9 s (bands at 50 k-points) to 23 s (bands at 131 k-points) on 16 vCPUs (AMD EPYC), summing to 2.3 min.", "Gaussian-process model of a hybrid's correction to the bands, 4 runs: 2 s each on 4 vCPUs (AMD EPYC), summing to 8 s.", "HSE06+SOC single point with band energies, 3 runs (6 atoms, 64 k-points, light settings): from 4.3 min (bands at 20 k-points) to 5.1 min (bands at 25 k-points) on 16 vCPUs (AMD EPYC), summing to 14 min.", "BoltzTraP2, band interpolation and Boltzmann transport (6 atoms, 8 bands, 676 irreducible k-points): 25 s on 4 vCPUs (AMD EPYC).", "BoltzTraP2, band interpolation and search for valleys (6 atoms, 8 bands, 676 irreducible k-points): 21 s on 4 vCPUs (AMD EPYC).", "Together these used 4.5 vCPU-hours."]}}